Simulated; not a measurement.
{"formula": "Rb2ThBr4Cl2", "space_group": "C2/m", "property": "effective masses", "method": {"name": "r²SCAN+rVV10 without spin–orbit coupling or phonons, as the bare bands' conductivity masses, averaged over each edge's carriers at 300 K", "program": "The DFT code and BoltzTraP2 26.3.1"}, "notes": ["A carrier's mass is the harmonic mean over directions.", "The distance to the next band is the least at one k-point, among the states within 0.1 eV of the edge.", "A density-of-states mass gives the effective density of states at 300 K, and can lie under the conductivity mass where a band isn't parabolic.", "Values are capped at 50 mₑ. A heavier mass is only rough, and the interpolation's noise can make it far too light.", "In reality an actinide's 5f bands are much changed by spin–orbit coupling and by correlation, which are left out, so the figures for any edge that is made of them are only a rough guide.", "Coordinates of k are in the reciprocal axes of the conventional cell.", "The remaining notes are on the crystal's structure and ground state.", "The gap of a halide in r²SCAN+rVV10 is typically 25 to 35% too narrow, by our tests."], "caution": "Some of these results are doubtful; see the notes after them.", "values": {"electron_mass_mₑ": "over 50", "electron_masses_by_direction_mₑ": {"along b": 35, "at 14° from a": "over 50", "at 14° from the normal to the ab plane": "over 50"}, "electron_density_of_states_mass_mₑ": 16, "effective_density_of_conduction_states_at_300_K_per_cm3": 1.6e+21, "conduction_bottom_at": "Γ", "distance_to_the_next_conduction_band_eV": 0.16, "hole_mass_mₑ": 2.0, "hole_masses_by_direction_mₑ": {"along b": 1.1, "along c": 1.6, "normal to the bc plane": "over 50"}, "hole_density_of_states_mass_mₑ": 3.6, "effective_density_of_valence_states_at_300_K_per_cm3": 1.7e+20, "valence_top_at": "Γ", "distance_to_the_next_valence_band_eV": 0.09}, "structure": {"cell": {"a": 13.061, "b": 7.726, "c": 7.93, "beta": 128.11}, "sites": [["Rb", "4i", 0.247, 0, 0.7633], ["Th", "2a", 0, 0, 0], ["Br", "8j", 0.0378, 0.2573, 0.2897], ["Cl", "4i", 0.2527, 0, 0.1844]], "relaxed_in": "r²SCAN+rVV10", "starting_structure": "a calculated one, made by putting other elements into a structure from the Materials Project or the Crystallography Open Database and relaxing it with the learned potential PET-OMat"}, "ground_state": {"method": "r²SCAN+rVV10", "program": "dft", "energy_above_hull_meV_per_atom": 34, "magnetic_order": "none"}, "notes_on_the_results": {"notes": ["Electrons, whose edge lies at Γ: 35.1 mₑ along b, 57 at 14° from a and 81 at 14° from the normal to the ab plane, with a harmonic mean of 51. Their density-of-states mass, with all bands and valleys, is 15.8 mₑ. At the edge's own wavevector, the next band lies 0.21 eV higher. Among the states within 0.1 eV of the edge, that vertical distance falls to about 0.16 eV.", "Holes, whose edge lies at Γ: 1.09 mₑ along b, 1.65 along c and 81 normal to the bc plane, with a harmonic mean of 1.95. Their density-of-states mass, with all bands and valleys, is 3.61 mₑ. At the edge's own wavevector, the next band lies 0.24 eV lower. Among the states within 0.1 eV of the edge, that vertical distance falls to about 0.09 eV.", "With spin–orbit coupling the valence top is at a point near k = (0.17, 0, 0), so the holes' masses may differ from these."], "on_the_method": {"known_error": "We have no test on bands as narrow as its electrons', whose masses depend strongly on the functional, and whose real carriers often hop as small polarons."}}, "run_times": {"this_property": ["r²SCAN+rVV10 single point with band energies, 5 runs (9 atoms, 3×3×3 k-mesh): from 8 s (bands at 57 k-points) to 21 s (bands at 320 k-points) on 16 vCPUs (AMD EPYC), summing to 71 s.", "r²SCAN+rVV10 single point with band energies (9 atoms, 3×3×3 k-mesh, bands at 1 k-point): 8 s on 4 vCPUs (AMD EPYC).", "BoltzTraP2, band interpolation and Boltzmann transport (9 atoms, 12 bands, 576 irreducible k-points): 8 s on 4 vCPUs (Intel Xeon).", "Together these used 20 vCPU-minutes."]}}